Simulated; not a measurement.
{"formula": "YScAl4", "space_group": "F-43m", "property": "surface energy and work function", "of": {"face": "(1 1 1)", "terminations": ["Sc, with Al at 0.55 Å beneath it as cut", "3 Al, with Y at 1.67 Å beneath it as cut"]}, "method": {"name": "r²SCAN on a slab", "program": "dft", "known_error": "In our r²SCAN tests, work functions were 0.2 eV too low on average and up to 0.7 (37 faces of 16 crystals), and five elements' mean surface energies within 21% of measurement; compounds' are untested."}, "notes": ["The surface stress is rough: in our test on one face of a metal, it went from 0.8 to 1.9 N/m with the mesh and the thickness.", "The cut breaks 23.3 Sc–Al (3.20 Å), 11.6 Al–Al (2.72 Å), 11.6 Y–Al (3.20 Å) and 3.9 Y–Sc (3.34 Å) bonds per nm², for the two new faces together.", "The slab's two sides differ, so its energy and stress are their means, and any pair of numbers is in the order of the terminations.", "The slab is bare and stoichiometric. A learned potential (PET-OMat) chose its cut and starting positions, from which r²SCAN relaxed it, with its middle held. A reconstruction may have been missed, and no other thickness was tried."], "values": {"mean_surface_energy_J_per_m2": 1.38, "work_function_eV": [3.67, 4.39], "mean_tensile_surface_stress_averaged_over_directions_N_per_m": 1.0, "outer_atoms_move_out_from_slab_middle_A": [{"Sc": -0.26}, {"Al": -0.06}]}, "structure": {"cell": {"a": 7.712}, "sites": [["Y", "4a", 0, 0, 0], ["Sc", "4c", 0.25, 0.25, 0.25], ["Al", "16e", 0.6248, 0.6248, 0.6248]], "relaxed_in": "r²SCAN", "starting_structure": "a calculated one from the Alexandria database", "slab": {"atoms": 18, "thickness_A": 13.4, "surface_cell": {"a": 5.45, "b": 5.45, "gamma": 120.0}}}, "ground_state": {"method": "r²SCAN", "program": "dft", "energy_above_hull_meV_per_atom": 11, "magnetic_order": "none"}, "notes_on_the_results": {"notes": ["Another cut of this face gives 1.4 J/m², as the mean of its two sides."]}, "run_times": {"this_property": ["The learned potential PET-OMat, first guess at the structure, which DFT may not use (6 atoms): 9 s on 4 vCPUs (AMD EPYC).", "The learned potential PET-OMat, screening and relaxations of candidate slabs, 3 runs (at most 112 atoms): from 41 s (1 face) to 2.0 min (7 faces) on 16 vCPUs (AMD EPYC), summing to 3.4 min.", "r²SCAN relaxation in a fixed cell, 7 runs (cell with vacuum): from 8 s (18 atoms, 49 k-points, 4 steps) to 40 s (48 atoms, 25 k-points, 5 steps) on 16 vCPUs, summing to 3.0 min.", "r²SCAN single point, 8 runs: from 7 s (18 atoms, 100 k-points, cell with vacuum) to 59 s (30 atoms, 80 k-points, cell with vacuum) on 16 vCPUs, summing to 3.6 min.", "r²SCAN single point, 3 runs (6 atoms): from 52 s (1,500 k-points) to 64 s (1,920 k-points) on 4 vCPUs (Intel Xeon), summing to 2.9 min.", "Together these used 2.9 vCPU-hours.", "These runs were for 7 cuts of its faces together."]}}